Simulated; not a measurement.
{"material": "amorphous SiO₂/largely crystalline HfO₂ with an oxide layer of Ac, at 10.9×10¹⁴ cations/cm²", "family": "thinner and thicker dipole layers between amorphous silica and largely crystalline hafnia", "design": {"dopant": "Ac", "codopant": null, "share": 50, "cations": 12}, "added_cations_1e14_per_cm2": {"Ac": 10.88}, "method": "Learned potentials made this structure. NEP89 quenched the two films, and PET-MAD relaxed them, and then, with every mass set to 25 u, melted the middle of the stack at 5000 K, held it at 3200 K for 4.5 ps, cooled it to 1400 K in 9 ps and then to 100 K, and relaxed it. r²SCAN at 500 eV (PAW, Γ point, dipole correction) then relaxed it for up to 12 steps, towards 0.12 eV/Å. Atoms tagged 0 stayed where the potentials put them, and those tagged 2 moved as one body. The undoped stacks' and crystalline oxides' values were calculated beforehand in the DFT code, with the same PAW files. A threshold shift is the vacuum step of a blank, which is the same stack with a layer of HfO₂, less this stack's. The blank's layer has as many cations as this one. What HSE06 adds to the blank is taken from a blank with eight. No cell was tested for whether bonds still join the silica to the hafnia.", "check_against_measurements": "At this dose the method failed its check. With La, Al and Y, mean shifts from the blank were 0.37 V off, where predicting no shift gives 0.29, though the three came out in the measured order. From the stack with no layer, which wasn't the check's zero, they were 0.20 V off. The measured values were interpolated or scaled from other doses, and the other elements and quantities are unchecked at this one. No measured shift was compared for Ac.", "limits": "There is no silicon channel, gate metal or fixed charge, and the layer was put at the interface by hand. The potentials have no explicit long-range electrostatics. PET-MAD's energies favour large dipoles more than r²SCAN's do, so it probably exaggerates differences between layers. The slab's free faces can set its gap. The melt's height is fixed by an assumed volume for each oxide, which the added thickness mostly repeats.", "note": "This is one small glass. Its step scatters from glass to glass by 0.6 to 1.2 V, depending on the layer, so only the mean of many is a prediction. A state's shares are as the DFT code divides it among the atoms, and another division would give other shares.", "zero_of_the_shifts": "The blank only adds HfO₂ to HfO₂, which should shift nothing, yet its vacuum step lies 0.41 ± 0.05 V from that of the stack with no layer, for an unknown cause. So the zero of these shifts is unsure by about that much, and those from the blank were mostly more negative than the measured ones.", "threshold_shift_of_all_cells_V": {"mean": -0.761, "standard_error": 0.081, "cells": 127, "mean_from_the_stack_with_no_layer": -0.349}, "r2SCAN": {"vacuum_step_hafnia_less_silica_eV": -0.885, "slab_gap_eV": 3.949, "highest_filled_state_shares": {"O": 0.93, "Si": 0.0, "Hf": 0.0, "Ac": 0.07}, "lowest_empty_state_shares": {"O": 0.57, "Si": 0.01, "Hf": 0.36, "Ac": 0.06}, "threshold_shift_V": -1.053, "largest_force_left_eV_per_angstrom": 0.108, "dopants": {"Ac": {"effective_coordination_number": 5.57, "oxygen_bond_angstrom": 2.539, "share_of_its_oxygens_on_Si": 0.45, "share_of_its_oxygens_on_Hf": 0.55}}, "Si_O_Si_bridges": 39, "oxygens_on_one_Si": 18, "O_O_bonds": 0}, "structure_from_the_learned_potentials": {"cell_angstrom": [10.5, 10.5, 32.0], "elements": "O O Si O O O O Si O O O Si O O O Si O Si Si O O O O O O O Si O Si Si O O O Si O O Si O Si O Si O O O O Si O O Si O Si O O O O Si O O Si O O Si Si O O Si Si O Si Si O O O Hf O Hf O Hf Hf Hf Hf Hf O O O O O Hf O O O O O O O Hf O Hf O Hf O Hf O O Hf O Hf O Hf O O O Hf O O O O Hf O O O O O Hf O Hf Hf O O O Hf O Hf O O O O Hf O Hf O O O O O Ac Ac O O Ac O O O Ac Ac O O O O Ac Ac Ac Ac O O Ac O O O Ac O O O Ac", "tags": "011101100111100111110100110110010101000001100110000011000111101100001101111222121222221211121211222122211122121111222122121211211211111122222121111111111111111111111111111111", "positions_angstrom": [[8.967, 6.445, 8.501], [10.162, 1.753, 14.058], [2.642, 2.644, 11.702], [5.289, 6.509, 10.205], [9.405, 0.626, 8.387], [7.644, 0.045, 13.241], [9.412, 4.937, 10.676], [9.169, 3.607, 6.632], [5.308, 5.463, 5.673], [7.691, 2.745, 14.412], [4.663, 10.363, 11.789], [7.714, 0.839, 11.832], [5.985, 7.421, 12.662], [7.286, 8.563, 8.265], [1.901, 3.538, 7.914], [1.555, 8.624, 15.979], [8.405, 10.289, 10.788], [2.035, 4.352, 9.282], [9.617, 10.278, 9.714], [2.7, 9.65, 10.049], [4.008, 9.13, 7.754], [3.582, 4.804, 9.503], [6.119, 5.39, 8.106], [0.86, 5.498, 9.174], [8.698, 2.12, 11.952], [9.31, 2.274, 16.757], [3.455, 10.267, 8.749], [9.424, 4.243, 13.244], [1.763, 10.232, 11.232], [6.698, 5.622, 6.554], [3.082, 10.198, 5.592], [0.385, 0.234, 10.556], [2.336, 0.606, 7.925], [8.995, 2.645, 13.445], [7.866, 4.524, 6.207], [6.492, 1.51, 11.042], [9.377, 0.523, 6.76], [7.292, 7.122, 6.198], [1.704, 3.716, 6.311], [3.676, 7.601, 5.458], [1.979, 0.696, 6.33], [1.527, 9.194, 12.428], [7.264, 5.391, 11.94], [3.804, 6.419, 7.638], [4.608, 0.813, 9.272], [5.647, 6.634, 14.115], [4.211, 2.498, 11.314], [8.884, 2.026, 6.308], [8.414, 7.812, 9.175], [9.402, 3.874, 8.217], [4.685, 5.792, 8.829], [0.396, 0.261, 6.183], [1.755, 3.378, 10.562], [2.193, 1.107, 12.011], [2.661, 4.949, 5.748], [9.754, 5.168, 9.122], [0.123, 4.007, 5.95], [9.62, 6.686, 12.77], [8.144, 6.198, 19.007], [5.433, 7.943, 15.077], [7.699, 7.548, 10.612], [7.172, 8.71, 6.631], [8.913, 5.372, 12.146], [4.29, 5.794, 13.837], [8.358, 9.813, 6.262], [4.127, 9.036, 6.137], [3.829, 6.07, 6.055], [2.122, 2.226, 5.754], [6.487, 6.694, 11.286], [4.959, 1.099, 10.847], [5.762, 9.239, 5.965], [9.748, 8.697, 9.382], [0.127, 9.158, 15.357], [0.497, 2.874, 21.361], [5.998, 9.914, 17.848], [3.784, 9.47, 25.007], [0.283, 5.589, 26.487], [2.031, 1.634, 26.11], [7.27, 9.79, 19.498], [7.28, 4.226, 25.017], [5.387, 5.65, 22.396], [2.033, 6.886, 26.115], [9.023, 5.636, 24.536], [7.285, 8.034, 26.542], [9.02, 0.386, 24.524], [0.282, 8.032, 26.538], [3.901, 9.774, 22.777], [0.282, 4.223, 25.012], [7.35, 9.65, 22.949], [3.95, 8.05, 19.113], [5.474, 2.208, 21.995], [5.535, 8.356, 24.726], [7.264, 3.018, 19.352], [2.031, 5.635, 24.532], [3.527, 6.782, 22.104], [4.184, 8.328, 21.016], [7.28, 2.781, 26.54], [7.282, 9.472, 25.007], [9.029, 3.11, 24.724], [10.252, 1.511, 18.318], [9.031, 8.356, 24.723], [0.281, 9.471, 25.009], [7.277, 0.339, 26.482], [3.762, 4.364, 22.872], [7.29, 3.081, 21.273], [8.894, 9.197, 20.827], [9.028, 1.635, 26.11], [5.53, 3.109, 24.726], [1.899, 10.479, 22.311], [5.534, 5.638, 24.534], [2.418, 1.882, 21.823], [5.388, 4.506, 20.676], [5.636, 3.786, 18.438], [2.368, 9.385, 20.715], [3.784, 0.336, 26.48], [2.034, 3.106, 24.721], [0.282, 2.779, 26.533], [9.074, 0.267, 22.212], [5.529, 0.386, 24.522], [3.783, 8.031, 26.538], [0.429, 4.267, 22.859], [2.033, 8.356, 24.723], [6.003, 7.373, 21.66], [5.534, 6.885, 26.12], [9.548, 6.178, 18.209], [3.824, 3.182, 21.14], [5.53, 1.632, 26.11], [2.535, 3.375, 13.118], [9.074, 2.432, 22.016], [0.274, 0.338, 26.48], [5.75, 0.268, 22.383], [0.205, 9.559, 22.935], [1.851, 5.664, 22.36], [7.396, 0.853, 21.078], [4.294, 5.201, 17.877], [10.476, 3.113, 19.487], [7.279, 5.589, 26.498], [9.031, 6.886, 26.119], [3.779, 2.778, 26.54], [3.782, 4.223, 25.014], [2.029, 0.384, 24.527], [7.124, 4.583, 22.79], [3.782, 5.588, 26.489], [5.364, 9.955, 20.551], [4.125, 2.539, 19.219], [1.72, 1.781, 15.162], [0.331, 8.273, 19.394], [2.996, 3.793, 15.659], [8.26, 5.591, 20.487], [5.386, 7.305, 17.442], [2.109, 4.342, 20.761], [2.576, 9.958, 16.095], [2.301, 7.709, 14.845], [4.061, 9.507, 13.839], [1.958, 4.557, 17.75], [7.027, 5.43, 18.054], [4.792, 1.036, 14.872], [0.525, 6.878, 21.595], [0.906, 10.375, 18.521], [7.226, 0.863, 16.151], [3.285, 0.184, 18.413], [8.667, 7.002, 22.349], [5.08, 3.412, 14.415], [0.299, 0.821, 21.18], [7.527, 7.764, 18.981], [8.677, 4.556, 16.151], [6.122, 2.948, 16.714], [6.685, 5.637, 14.852], [0.494, 4.874, 15.808], [1.747, 5.572, 13.984], [1.603, 2.132, 17.483], [8.575, 0.239, 18.373], [1.504, 7.782, 17.353], [9.721, 9.048, 13.198]]}, "structure_after_r2SCAN": {"cell_angstrom": [10.5, 10.5, 32.0], "elements": "O O Si O O O O Si O O O Si O O O Si O Si Si O O O O O O O Si O Si Si O O O Si O O Si O Si O Si O O O O Si O O Si O Si O O O O Si O O Si O O Si Si O O Si Si O Si Si O O O Hf O Hf O Hf Hf Hf Hf Hf O O O O O Hf O O O O O O O Hf O Hf O Hf O Hf O O Hf O Hf O Hf O O O Hf O O O O Hf O O O O O Hf O Hf Hf O O O Hf O Hf O O O O Hf O Hf O O O O O Ac Ac O O Ac O O O Ac Ac O O O O Ac Ac Ac Ac O O Ac O O O Ac O O O Ac", "tags": "011101100111100111110100110110010101000001100110000011000111101100001101111222121222221211121211222122211122121111222122121211211211111122222121111111111111111111111111111111", "positions_angstrom": [[8.967, 6.445, 8.501], [9.966, 1.851, 14.189], [2.62, 2.659, 11.687], [5.248, 6.564, 10.172], [9.405, 0.626, 8.387], [7.565, 0.12, 13.242], [9.38, 4.95, 10.668], [9.169, 3.607, 6.632], [5.308, 5.463, 5.673], [7.47, 2.917, 14.362], [4.627, 10.383, 11.796], [7.694, 0.894, 11.834], [5.952, 7.561, 12.593], [7.286, 8.563, 8.265], [1.901, 3.538, 7.914], [1.312, 8.758, 16.078], [8.476, 10.33, 10.854], [2.03, 4.346, 9.284], [9.624, 10.297, 9.724], [2.689, 9.651, 10.041], [4.008, 9.13, 7.754], [3.578, 4.8, 9.488], [6.119, 5.39, 8.106], [0.86, 5.498, 9.174], [8.634, 2.201, 11.986], [8.887, 2.608, 16.84], [3.455, 10.267, 8.749], [9.31, 4.326, 13.248], [1.718, 10.268, 11.19], [6.698, 5.622, 6.554], [3.082, 10.198, 5.592], [0.436, 0.344, 10.416], [2.336, 0.606, 7.925], [8.844, 2.747, 13.496], [7.866, 4.524, 6.207], [6.496, 1.491, 10.96], [9.377, 0.523, 6.76], [7.292, 7.122, 6.198], [1.704, 3.716, 6.311], [3.676, 7.601, 5.458], [1.979, 0.696, 6.33], [1.39, 9.242, 12.367], [7.186, 5.432, 11.878], [3.804, 6.419, 7.638], [4.608, 0.813, 9.272], [5.474, 6.906, 14.052], [4.19, 2.511, 11.294], [8.884, 2.026, 6.308], [8.414, 7.812, 9.175], [9.402, 3.874, 8.217], [4.685, 5.792, 8.829], [0.396, 0.261, 6.183], [1.734, 3.332, 10.506], [2.165, 1.124, 12.016], [2.661, 4.949, 5.748], [9.754, 5.168, 9.122], [0.123, 4.007, 5.95], [9.511, 6.765, 12.698], [7.698, 6.505, 19.039], [5.257, 8.219, 15.002], [7.669, 7.58, 10.583], [7.172, 8.71, 6.631], [8.829, 5.422, 12.119], [4.112, 6.092, 13.728], [8.358, 9.813, 6.262], [4.127, 9.036, 6.137], [3.829, 6.07, 6.055], [2.122, 2.226, 5.754], [6.44, 6.766, 11.269], [4.951, 1.104, 10.852], [5.762, 9.239, 5.965], [9.736, 8.717, 9.373], [-0.158, 9.271, 15.559], [0.066, 3.359, 21.336], [5.67, 10.279, 17.886], [3.308, 10.005, 25.011], [-0.193, 6.124, 26.491], [1.555, 2.168, 26.115], [6.882, 10.187, 19.545], [6.804, 4.761, 25.021], [4.913, 6.118, 22.396], [1.557, 7.421, 26.119], [8.546, 6.171, 24.54], [6.808, 8.569, 26.546], [8.544, 0.92, 24.528], [-0.194, 8.566, 26.542], [3.453, 10.296, 22.807], [-0.194, 4.758, 25.017], [6.877, 10.198, 22.975], [3.616, 8.512, 19.184], [5.064, 2.742, 21.973], [5.059, 8.89, 24.73], [6.767, 3.396, 19.324], [1.555, 6.17, 24.536], [3.077, 7.266, 22.156], [3.757, 8.811, 21.072], [6.804, 3.316, 26.544], [6.806, 10.007, 25.012], [8.553, 3.644, 24.728], [9.962, 1.88, 18.322], [8.555, 8.891, 24.727], [-0.195, 10.006, 25.013], [6.801, 0.874, 26.486], [3.293, 4.837, 22.883], [6.883, 3.676, 21.212], [8.459, 9.636, 20.913], [8.552, 2.17, 26.114], [5.054, 3.644, 24.73], [1.445, 10.96, 22.274], [5.058, 6.173, 24.538], [1.994, 2.359, 21.778], [4.938, 5.011, 20.68], [5.208, 4.159, 18.32], [1.935, 9.825, 20.749], [3.308, 0.871, 26.484], [1.558, 3.641, 24.725], [-0.194, 3.314, 26.537], [8.619, 0.766, 22.193], [5.053, 0.921, 24.526], [3.307, 8.565, 26.542], [-0.017, 4.76, 22.869], [1.556, 8.891, 24.727], [5.578, 7.845, 21.724], [5.058, 7.42, 26.124], [9.126, 6.515, 18.296], [3.399, 3.672, 21.09], [5.054, 2.167, 26.114], [2.468, 3.497, 13.03], [8.634, 2.947, 21.993], [-0.202, 0.873, 26.484], [5.305, 0.813, 22.36], [-0.249, 10.086, 22.962], [1.4, 6.136, 22.327], [6.972, 1.334, 21.057], [3.902, 5.61, 17.855], [10.115, 3.53, 19.458], [6.803, 6.124, 26.502], [8.555, 7.421, 26.123], [3.303, 3.313, 26.544], [3.306, 4.757, 25.018], [1.553, 0.918, 24.532], [6.656, 5.096, 22.847], [3.306, 6.123, 26.493], [4.935, 10.432, 20.584], [3.704, 2.984, 19.211], [1.659, 2.033, 15.149], [-0.144, 8.652, 19.294], [2.671, 4.199, 15.579], [7.735, 5.782, 20.504], [4.979, 7.704, 17.442], [1.674, 4.834, 20.755], [2.346, 10.075, 16.212], [2.01, 7.904, 14.871], [3.717, 9.725, 13.848], [1.538, 5.008, 17.696], [6.61, 5.802, 18.023], [4.156, 1.403, 14.788], [0.067, 7.324, 21.536], [0.575, 10.715, 18.515], [7.027, 1.181, 16.202], [2.965, 0.54, 18.448], [8.204, 7.454, 22.298], [4.864, 3.712, 14.315], [-0.15, 1.308, 21.17], [7.143, 8.092, 19.129], [8.343, 4.893, 16.144], [5.757, 3.272, 16.654], [6.503, 5.901, 14.784], [0.119, 5.322, 15.783], [1.552, 5.727, 13.939], [1.232, 2.481, 17.463], [8.278, 0.524, 18.438], [1.285, 7.887, 17.452], [9.585, 9.114, 13.332]]}, "run_times": ["melt and quench of 2 cells with the learned potential PET-MAD, 64 runs (174 atoms): 2,699 to 5,147 s each on 4 vCPUs (AMD EPYC, Intel Xeon).", "r²SCAN relaxation, 128 runs (174 atoms): 419 to 4,135 s each on 16 vCPUs (AMD EPYC, Intel Xeon).", "a step, with no result as it stopped with an error, 8 runs: 7 to 9 s each on 16 vCPUs (AMD EPYC, Intel Xeon)."]}